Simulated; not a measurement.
{"formula": "NaCu2SbCl6", "space_group": "R-3", "property": "electric field gradients and quadrupole couplings", "method": {"name": "r²SCAN+rVV10", "program": "dft", "known_error": "In our tests on 74 crystals, 83 quadrupole couplings of various elements lay typically 10% from the measured ones, and within 25% four times in five, though small ones can be far off."}, "notes": ["The gradients are for atoms at rest. Vzz is the tensor's principal value of largest size. A coupling is the size of eQVzz/h, for the isotope's tabulated quadrupole moment Q (Stone, IAEA, INDC(NDS)-0833, 2021).", "Spin–orbit coupling is left out, which can move the gradients at and beside Sb. In our tests it moved some heavy elements' by next to nothing, and Bi's in Bi₂Se₃ by over half.", "The remaining notes are on the crystal's structure and ground state.", "r²SCAN binds monovalent Cu in halides too weakly against divalent Cu and the metal, by 0.3 to 0.5 eV for each Cu atom in our tests against measurement. So it makes the real CuCl, CuBr and CuI unstable, and halides with less Cu too stable.", "r²SCAN+rVV10 puts Cu's and Ag's filled d levels too high, so such a compound's gap is typically 1 to 2 eV too narrow, and can close.", "With spin–orbit coupling a gap in r²SCAN+rVV10 is usually too narrow, so it needn't be nearer the real one than the gap without."], "caution": "Some of these results are doubtful; see the notes after them.", "structure": {"cell": {"a": 6.675, "c": 18.459}, "sites": [["Na", "3a", 0, 0, 0], ["Cu", "6c", 0, 0, 0.2459], ["Sb", "3b", 0, 0, 0.5], ["Cl", "18f", 0.0012, 0.3385, 0.0846]], "relaxed_in": "r²SCAN+rVV10", "starting_structure": "a calculated one from the Alexandria database"}, "values": {"sites": {"Na": {"Vzz_1e21_V_per_m2": -0.015, "asymmetry": 0.0, "isotope": "23Na", "quadrupole_coupling_size_MHz": 0.038, "highest_NQR_line_MHz": 0.019}, "Cu": {"Vzz_1e21_V_per_m2": 9.63, "asymmetry": 0.0, "Vzz_axis": "along c", "isotope": "63Cu", "quadrupole_coupling_size_MHz": 51.2, "highest_NQR_line_MHz": 25.6}, "Sb": {"Vzz_1e21_V_per_m2": -1.39, "asymmetry": 0.0, "isotope": "121Sb", "quadrupole_coupling_size_MHz": 18.3, "highest_NQR_line_MHz": 5.48}, "Cl": {"Vzz_1e21_V_per_m2": -10.2, "asymmetry": 0.95, "isotope": "35Cl", "quadrupole_coupling_size_MHz": 20.1, "highest_NQR_line_MHz": 11.5}}}, "ground_state": {"method": "r²SCAN+rVV10", "program": "dft", "energy_above_hull_meV_per_atom": 54, "magnetic_order": "none"}, "notes_on_the_results": {"notes": ["By Löwdin's projections, Cu's d orbitals hold 9.85 electrons, and dxy + dx²−y² − (dxz + dyz)/2 − dz² is −0.03, with z along the axis of Vzz. These counts move charge from anions to cations, so they compare only between sites with like neighbours, and to about 0.03 electron. A positive imbalance makes Vzz more positive, but uneven p orbitals, which aren't counted, often outweigh it.", "Where the asymmetry is near 1, Vzz's sign and axis say little."]}, "run_times": {"this_property": ["r²SCAN+rVV10 single point with electric field gradients (10 atoms, 196 k-points): 16 s on 4 vCPUs (Intel Xeon).", "r²SCAN+rVV10 single point (10 atoms, 196 k-points): 38 s on 4 vCPUs (Intel Xeon).", "Together these used 3.6 vCPU-minutes."]}}